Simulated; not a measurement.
{"formula": "Ti2O3", "space_group": "Cm", "property": "band gap", "method": {"name": "HSE06, without phonons or spin–orbit coupling", "program": "dft", "known_error": "In our tests on seven magnetic oxides of Ti or V, HSE06's gap was 0.9 to 2.2 eV wider than the measured one."}, "notes": ["Whether the gap is direct is judged in the zone of the magnetic cell, which is twice as large as the crystal's primitive cell and folds its bands.", "HSE06 can hold up moments and open a false gap in a compound that is really a metal, as many with one d electron or a mixed valence are.", "The remaining notes are on the crystal's structure and ground state.", "r²SCAN+U can choose the wrong magnetic order, or give one to a crystal that really has none.", "A U can give moments to a compound with one d electron that really has none, as it does the metal SrVO₃, and VO₂, whose ions really pair."], "structure": {"cell": {"a": 13.804, "b": 3.092, "c": 5.19, "beta": 94.69}, "sites": [["Ti", "2a", 0, 0, 0], ["Ti", "2a", 0.1583, 0, 0.4226], ["Ti", "2a", 0.3681, 0, 0.4706], ["Ti", "2a", 0.7082, 0, 0.9319], ["O", "2a", 0.1176, 0, 0.7681], ["O", "2a", 0.2599, 0, 0.1667], ["O", "2a", 0.4338, 0, 0.806], ["O", "2a", 0.5992, 0, 0.1915], ["O", "2a", 0.7595, 0, 0.5928], ["O", "2a", 0.9352, 0, 0.3081]], "relaxed_in": "r²SCAN+U (U = 1.4 eV on Ti)", "starting_structure": "a calculated one from the Open Quantum Materials Database"}, "values": {"band_gap_eV": 1.74, "gap_type": "indirect", "least_direct_gap_eV": 1.81, "sizes_of_the_largest_moments_within_atomic_spheres_μB": {"Ti": 0.67}}, "measured": ["Measured on Ti2O3 (α, R-3c): band gap 0.1 eV (approximate value).", "Measured on Ti2O3 (corundum): band gap 0.1 eV (approximate, low-temperature semiconducting phase).", "Measured on Ti2O3 (R-3c): band gap 0.1 eV."], "ground_state": {"method": "r²SCAN+U", "program": "dft", "energy_above_hull_meV_per_atom": 34, "band_gap_eV": 0.96, "magnetic_order": "antiferromagnetic"}, "notes_on_the_results": {"notes": ["The remaining notes are on the crystal's structure and ground state.", "The crystal lies 34 meV per atom above another structure of this formula, one from OQMD in space group Immm.", "Another structure of this formula, one from the Materials Project in space group C2/c, lies 23 meV per atom below the crystal."]}, "run_times": {"this_property": ["HSE06 single point with band energies (20 atoms, 36 k-points, bands at 9 k-points, spin-polarised): 78 s on 16 vCPUs (AMD EPYC)."]}}